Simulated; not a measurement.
{"material": "amorphous Ta₅₆Ge₃₃Ti₁₁ oxide", "family": "optical oxide films and glasses", "design": {"base": "Ta", "second": "Ge", "second_percent": 33, "third": "Ti", "third_percent": 11, "fourth": null, "fourth_percent": 0}, "nominal_atomic_percent": {"Ge": 10.06, "O": 69.51, "Ta": 17.07, "Ti": 3.35}, "method": "The learned potential PET-MAD-S 1.6 cooled 6 melts of about 100 atoms (starting temperature 3800 to 4500 K) at 83 to 98 K/ps, with its pressure corrected to DFT's, to 45% of their starting temperature, and then to 300 K in a few ps. r²SCAN+rVV10 then relaxed each glass's atoms and volume at 0 K. Springs kept the hot anions from pairing. So fast a quench leaves more disorder than a real glass has, and the composition may really crystallise or unmix. VASP then calculated the cells in r²SCAN+rVV10 at one k-point, without spin. A cell counts as relaxed if no force is over 0.15 eV/Å. A learned potential proposes how the ions follow a strain or a field, and directions in which it slides are pinned. That can leave one cell's modulus a fifth too high. The moduli are Voigt's averages, an upper bound. Neighbours are counted within 1.32 times the cation's usual distance to its three nearest anions, and their means are over the cations. The mean bond length averages each kind of bond's median. The formation energy is from the elements' crystals and molecules, whose runs had their own cutoff and k-meshes, with no correction. The electrons' responses are plain r²SCAN's. The spectrum is of independent electrons on a finer mesh, with the empty bands raised by HSE06's shift. Tauc's line is fitted where α is 30,000 to 200,000 per cm, and no gap is given where it ends well below the cells' lowest transitions. The index is at 633 nm, from ε∞ in a finite field, with that spectrum's dispersion.", "check_against_measurements": {"summary": "Against measurements on dense films and bulk glasses of oxides and oxynitrides, this method's mean error, and its root-mean-square error in a change, were: density 1% low and 5% (45 cases); Young's modulus 18% low and 21% (29 cases); index 1% high and 3% (34 cases); dielectric constant κ 3% low and 37% (76 cases); Tauc gap 13% low and 23% (31 cases, and 1 with no value). Over amorphous materials of all sorts, they were 1% high and 2% for 50 bond lengths, and 1% high and 13% for 53 coordination numbers. No formation energy or thermal conductivity was compared.", "properties": {"density": {"bar": "met", "least_change_taken_as_resolved": "12%"}, "Young's modulus": {"bar": "missed, with an error in a change of 21% (23% among films), against a bar of 11% and 64% for predicting no change", "least_change_taken_as_resolved": "26%"}, "refractive index": {"bar": "missed, with an error in a change of 4.1% among films, against a bar of 3.5% and 19% for predicting no change", "least_change_taken_as_resolved": "7%"}, "dielectric constant κ": {"bar": "missed, with an error in a change of 37% (45% among films), against a bar of 15% and 90% for predicting no change", "least_change_taken_as_resolved": "57%"}, "Tauc gap": {"bar": "missed, with an error in a change of 23%, against a bar of 9% and 39% for predicting no change", "least_change_taken_as_resolved": "26%"}, "mean bond length": {"bar": "missed, with an error in a change of 2.7% among films, against a bar of 2% and 22% for predicting no change", "least_change_taken_as_resolved": "4%"}, "mean coordination number": {"bar": "missed, with an error in a change of 13% (15% among films), against a bar of 10% and 69% for predicting no change", "least_change_taken_as_resolved": "17%"}}}, "density_g_per_cm3": {"mean": 6.043, "standard_error": 0.142, "cells": 6}, "youngs_modulus_gpa": {"mean": 88.958, "standard_error": 6.155, "cells": 6}, "refractive_index": {"mean": 1.964, "standard_error": 0.009, "cells": 4}, "static_dielectric_constant": {"mean": 13.318, "standard_error": 0.095, "cells": 4}, "tauc_gap_ev": {"mean": 4.711, "standard_error": 0.055, "cells": 4}, "mean_coordination": {"mean": 5.131, "standard_error": 0.056, "cells": 6}, "mean_bond_length_angstrom": {"mean": 1.89, "standard_error": 0.004, "cells": 6}, "formation_energy_ev_per_atom": {"mean": -2.646, "standard_error": 0.01, "cells": 6}, "reuss_lower_bound_on_youngs_modulus_gpa": 79.838, "neighbours": {"Ge": {"O": {"number": 4.23, "median_distance_angstrom": 1.761}}, "O": {"Ge": {"number": 0.619, "median_distance_angstrom": 1.761}, "Ta": {"number": 1.393, "median_distance_angstrom": 1.951}, "Ti": {"number": 0.24, "median_distance_angstrom": 1.873}}, "Ta": {"O": {"number": 5.696, "median_distance_angstrom": 1.951}}, "Ti": {"O": {"number": 5.0, "median_distance_angstrom": 1.873}}}, "spectrum": {"note": "Near and below the gap it includes the defect states that so fast a quench leaves.", "photon_energy_ev": [3.7, 4.2, 4.7, 5.2, 5.7, 6.2, 6.7, 7.2, 7.7], "epsilon_2": [0.0, 0.0, 0.032, 0.492, 1.737, 3.241, 4.296, 4.715, 4.556]}, "notes_on_the_results": {"remarks": ["HSE06's highest filled and lowest empty levels at Γ, which may be a defect's, lie 4.68, 4.58, 4.85, 4.85 eV apart in the cells. It puts the six levels on each side of the gap 1.19 eV further apart, on average, than r²SCAN does.", "Tauc's line is fitted to the cells' mean r²SCAN spectrum of independent electrons, raised by that much, where α is 30,000 to 200,000 cm⁻¹. α first reaches 10,000 cm⁻¹ at 4.90 eV and 100,000 cm⁻¹ at 5.40 eV.", "The cells' own indices are 1.960, 1.989, 1.945, 1.961, and those cells' mean density is 5.846 g/cm³."]}, "run_times": ["melt and quench on the learned potential PET-MAD-S 1.6 (with VASP's single points, to correct its pressure), 6 runs (98 to 102 atoms): 4,391 to 10,381 s each on 4 vCPUs (Intel Xeon).", "r²SCAN+rVV10 relaxation in VASP, 6 runs (98 to 102 atoms): 926 to 2,606 s each on 16 vCPUs (AMD EPYC, Intel Xeon).", "r²SCAN response to a field in VASP, 4 runs (98 to 102 atoms): 1,847 to 2,733 s each on 16 vCPUs (AMD EPYC, Intel Xeon).", "r²SCAN+rVV10 force constants in VASP, 4 runs (98 to 102 atoms): 596 to 1,988 s each on 16 vCPUs (AMD EPYC, Intel Xeon).", "r²SCAN+rVV10 elastic constants in VASP, 6 runs (98 to 102 atoms): 1,687 to 3,033 s each on 16 vCPUs (AMD EPYC, Intel Xeon).", "HSE06 levels in VASP, 4 runs (98 to 102 atoms): 312 to 352 s each on 16 vCPUs (AMD EPYC, Intel Xeon).", "r²SCAN optical spectrum in VASP, 4 runs (98 to 102 atoms): 500 to 802 s each on 16 vCPUs (AMD EPYC).", "r²SCAN response to a field in VASP (again, by damped steps, as the Born charges had missed their sum rule), 2 runs (98 to 102 atoms): 2,469 to 2,492 s each on 16 vCPUs (Intel Xeon)."]}